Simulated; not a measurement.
{"formula": "Hf5Co3", "space_group": "P6_3/mcm", "property": "a calculation that gave no result", "of": {"calculation": "magnetocrystalline anisotropy", "settings": {"functional": "r2SCAN", "self-consistent": false}}, "method": {"name": "magnetocrystalline anisotropy, for the crystal as relaxed in r²SCAN", "program": "dft"}, "notes": ["The remaining notes are on the crystal's structure and ground state.", "r²SCAN puts the magnetic metals Cr, Fe and Co too low in energy beside many of their compounds, so one that has been made can seem unstable, most of all where that element is among its competing phases."], "caution": "The crystal's structure or ground state is in some doubt; see the notes after the results.", "structure": {"cell": {"a": 7.569, "c": 5.516}, "sites": [["Hf", "4d", "1/3", "2/3", 0], ["Hf", "6g", 0.2432, 0, 0.25], ["Co", "6g", 0.5988, 0, 0.25]], "relaxed_in": "r²SCAN", "starting_structure": "a guess, made by putting other elements into another crystal's structure, and relaxing or resizing it with learned potentials"}, "ground_state": {"method": "r²SCAN", "program": "dft", "energy_above_hull_meV_per_atom": 132, "magnetic_order": "ferrimagnetic", "kind_of_order_is_decided_in_this_method": false}, "notes_on_the_results": {"notes": ["The anisotropy is not settled, since the spins' response to spin–orbit coupling comes out unstable. An unstable response may be the method's fault, or the calculated collinear order may be no minimum.", "The remaining notes are on the crystal's structure and ground state.", "The magnetic order is undecided, since the lowest states are too close to rank with confidence. DFT often gives a metal weak moments that the real one lacks, so this one's may not be real.", "Spin–orbit coupling takes the ground state's largest spin moment from 0.28 to 0.12 μB."]}, "run_times": {"this_calculation": ["r²SCAN single point with force-theorem magnetic anisotropy, stopped by an error, 3 runs (16 atoms, 175 k-points, spin-polarised): 3.5 to 9.5 min each on 16 vCPUs (Intel Xeon), summing to 18 min."]}}